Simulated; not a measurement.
{"formula": "W3Mo", "space_group": "P2/m", "property": "plasma frequency and Fermi velocity", "method": {"name": "r²SCAN", "program": "The DFT code and BoltzTraP2 26.3.1", "known_error": "In our tests on 28 metals, its plasma frequencies missed the measured ones by 13% in the median and were mostly too high, most of all in the magnets Fe and FeSn, at 1.7 and 2.6 times the measured."}, "notes": ["BoltzTraP2 interpolated the bands from 2382 irreducible k-points. The sums over the Fermi surface are at 300 K, without spin–orbit coupling. The plasma frequency is Drude's, unscreened. All electrons are taken to have one mean free path λ, which isn't calculated. Correlations that make electrons heavier are left out."], "values": {"plasma_frequency_eV": 7.48, "rms_fermi_velocity_1e5_m_per_s": 9.06, "resistivity_times_mean_free_path_1e-16_ohm_m2": 8.39, "lowest_plasma_frequency_eV": 7.37, "highest_plasma_frequency_eV": 7.6, "resistivity_times_mean_free_path_along_best_axis_1e-16_ohm_m2": 8.13, "resistivity_times_mean_free_path_along_worst_axis_1e-16_ohm_m2": 8.62}, "structure": {"cell": {"a": 2.741, "b": 4.474, "c": 5.249, "beta": 100.05}, "sites": [["W", "1a", 0, 0, 0], ["W", "2n", 0.2518, 0.5, 0.7501], ["Mo", "1g", 0.5, 0, 0.5]], "relaxed_in": "r²SCAN", "starting_structure": "a calculated one from the Alexandria database"}, "ground_state": {"method": "r²SCAN", "program": "dft", "energy_above_hull_meV_per_atom": 5, "magnetic_order": "none"}, "notes_on_the_results": {"notes": ["The plasma frequency is 7.60 eV at 30° from a, 7.47 at 30° from the normal to the ab plane and 7.37 along b, with a root mean square of 7.48.", "The resistivity times λ is 8.13 × 10⁻¹⁶ Ω m² at 36° from a, 8.44 at 36° from the normal to the ab plane and 8.62 along b, with a harmonic mean of 8.39."]}, "run_times": {"this_property": ["r²SCAN single point with band energies, 3 runs (4 atoms, 700 k-points): from 13 s (bands at 347 k-points) to 14 s (bands at 320 k-points) on 4 vCPUs (AMD EPYC), summing to 41 s.", "r²SCAN single point with band energies, 3 runs (4 atoms, 700 k-points): from 6 s (bands at 936 k-points) to 7 s (bands at 1,191 k-points) on 16 vCPUs (AMD EPYC), summing to 20 s.", "BoltzTraP2, band interpolation and Boltzmann transport, 3 runs (4 atoms): from 13 s (6 bands, 347 irreducible k-points) to 35 s (7 bands, 2,382 irreducible k-points) on 4 vCPUs (Intel Xeon), summing to 64 s.", "Together these used 12 vCPU-minutes."]}}